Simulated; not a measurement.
{"formula": "Sr2Ag4Zn3Ga", "space_group": "P-4m2", "property": "plasma frequency and Fermi velocity", "method": {"name": "r²SCAN", "program": "The DFT code and BoltzTraP2 26.3.1", "known_error": "In our tests on 28 metals, its plasma frequencies missed the measured ones by 13% in the median and were mostly too high, most of all in the magnets Fe and FeSn, at 1.7 and 2.6 times the measured."}, "notes": ["BoltzTraP2 interpolated the bands from 4140 irreducible k-points. The sums over the Fermi surface are at 300 K, without spin–orbit coupling. The plasma frequency is Drude's, unscreened. All electrons are taken to have one mean free path λ, which isn't calculated. Correlations that make electrons heavier are left out."], "values": {"plasma_frequency_eV": 4.89, "rms_fermi_velocity_1e5_m_per_s": 6.98, "resistivity_times_mean_free_path_1e-16_ohm_m2": 15.2, "lowest_plasma_frequency_eV": 3.96, "highest_plasma_frequency_eV": 5.3, "resistivity_times_mean_free_path_along_best_axis_1e-16_ohm_m2": 12.7, "resistivity_times_mean_free_path_along_worst_axis_1e-16_ohm_m2": 25.4}, "structure": {"cell": {"a": 4.594, "c": 10.309}, "sites": [["Sr", "2g", 0, 0.5, 0.2505], ["Ag", "1a", 0, 0, 0], ["Ag", "1b", 0.5, 0.5, 0], ["Ag", "2g", 0, 0.5, 0.6263], ["Zn", "1c", 0.5, 0.5, 0.5], ["Zn", "2g", 0, 0.5, 0.8768], ["Ga", "1d", 0, 0, 0.5]], "relaxed_in": "r²SCAN", "starting_structure": "a calculated one from the Alexandria database"}, "ground_state": {"method": "r²SCAN", "program": "dft", "energy_above_hull_meV_per_atom": 59, "magnetic_order": "none"}, "notes_on_the_results": {"notes": ["The plasma frequency is 5.30 eV in the ab plane and 3.96 along c, with a root mean square of 4.89. On their own k-mesh, these sums have 0.41 states per eV and atom at the Fermi level.", "The resistivity times λ is 12.7 × 10⁻¹⁶ Ω m² in the ab plane and 25.4 along c, with a harmonic mean of 15.2."]}, "run_times": {"this_property": ["r²SCAN single point with band energies (10 atoms, 196 k-points, bands at 50 k-points): 28 s on 4 vCPUs (AMD EPYC).", "r²SCAN single point with band energies, 14 runs (10 atoms, 196 k-points): from 14 s (bands at 105 k-points) to 42 s (bands at 1,035 k-points) on 16 vCPUs (AMD EPYC), summing to 8.1 min.", "BoltzTraP2, band interpolation and Boltzmann transport, 5 runs (10 atoms, 10 bands): from 8 s (50 irreducible k-points) to 23 s (1,560 irreducible k-points) on 4 vCPUs (AMD EPYC), summing to 59 s.", "BoltzTraP2, band interpolation and Boltzmann transport (10 atoms, 10 bands, 4,140 irreducible k-points): 2.4 min on 32 vCPUs (AMD EPYC).", "Together these used 3.5 vCPU-hours."]}}